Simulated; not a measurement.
{"formula": "K4LaY3Te8", "space_group": "R-3m", "property": "electric field gradients and quadrupole couplings", "method": {"name": "r²SCAN+rVV10", "program": "dft", "known_error": "In our tests on 74 crystals, 83 quadrupole couplings of various elements lay typically 10% from the measured ones, and within 25% four times in five, though small ones can be far off."}, "notes": ["The gradients are for atoms at rest. Vzz is the tensor's principal value of largest size. A coupling is the size of eQVzz/h, for the isotope's tabulated quadrupole moment Q (Stone, IAEA, INDC(NDS)-0833, 2021). A site's number counts its element's sites in the structure's order.", "Spin–orbit coupling is left out, which can move the gradients at and beside Te. In our tests it moved some heavy elements' by next to nothing, and Bi's in Bi₂Se₃ by over half.", "The remaining notes are on the crystal's structure and ground state.", "The gap in r²SCAN+rVV10 is typically 20 to 30% too narrow, by our tests.", "With spin–orbit coupling a gap in r²SCAN+rVV10 is usually too narrow, so it needn't be nearer the real one than the gap without."], "caution": "Some of these results are doubtful; see the notes after them.", "structure": {"cell": {"a": 9.041, "c": 24.298}, "sites": [["K", "3a", 0, 0, 0], ["K", "9e", 0.5, 0, 0], ["La", "3b", 0, 0, 0.5], ["Y", "9d", 0.5, 0, 0.5], ["Te", "6c", 0, 0, 0.2369], ["Te", "18h", 0.1617, 0.8383, 0.095]], "relaxed_in": "r²SCAN+rVV10", "starting_structure": "a calculated one from the Alexandria database"}, "values": {"sites": {"K1": {"Vzz_1e21_V_per_m2": -0.91, "asymmetry": 0.0, "isotope": "39K", "quadrupole_coupling_size_MHz": 1.33, "highest_NQR_line_MHz": 0.666}, "K2": {"Vzz_1e21_V_per_m2": -0.76, "asymmetry": 0.08, "isotope": "39K", "quadrupole_coupling_size_MHz": 1.11, "highest_NQR_line_MHz": 0.555}, "La": {"Vzz_1e21_V_per_m2": 1.39, "asymmetry": 0.0, "Vzz_axis": "along c", "isotope": "139La", "quadrupole_coupling_size_MHz": 6.93, "highest_NQR_line_MHz": 1.48}, "Y": {"Vzz_1e21_V_per_m2": -0.54, "asymmetry": 0.87}, "Te1": {"Vzz_1e21_V_per_m2": -1.58, "asymmetry": 0.0}, "Te2": {"Vzz_1e21_V_per_m2": -5.4, "asymmetry": 0.25}}}, "ground_state": {"method": "r²SCAN+rVV10", "program": "dft", "energy_above_hull_meV_per_atom": 6, "magnetic_order": "none"}, "notes_on_the_results": {"notes": ["Where the asymmetry is near 1, Vzz's sign and axis say little."]}, "run_times": {"this_property": ["r²SCAN+rVV10 single point with electric field gradients (16 atoms, 4×4×4 k-mesh): 39 s on 4 vCPUs (Intel Xeon)."]}}